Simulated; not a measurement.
{"formula": "Zn2OS", "space_group": "I-42d", "property": "electric field gradients and quadrupole couplings", "method": {"name": "r²SCAN", "program": "dft", "known_error": "In our tests on 74 crystals, 83 quadrupole couplings of various elements lay typically 10% from the measured ones, and within 25% four times in five, though small ones can be far off."}, "notes": ["The gradients are for atoms at rest. Vzz is the tensor's principal value of largest size. A coupling is the size of eQVzz/h, for the isotope's tabulated quadrupole moment Q (Stone, IAEA, INDC(NDS)-0833, 2021).", "The remaining notes are on the crystal's structure and ground state.", "The gap of an oxide of Zn, Cd, In or tetravalent Sn in r²SCAN is often half the real one."], "values": {"sites": {"Zn": {"Vzz_1e21_V_per_m2": -2.71, "asymmetry": 0.41, "Vzz_axis": "at 29° to its shortest bond (to O)", "isotope": "67Zn", "quadrupole_coupling_size_MHz": 8.0, "highest_NQR_line_MHz": 2.33}, "O": {"Vzz_1e21_V_per_m2": 2.16, "asymmetry": 0.0, "isotope": "17O", "quadrupole_coupling_size_MHz": 1.34, "highest_NQR_line_MHz": 0.402}, "S": {"Vzz_1e21_V_per_m2": -2.7, "asymmetry": 0.0, "isotope": "33S", "quadrupole_coupling_size_MHz": 4.54, "highest_NQR_line_MHz": 2.27}}}, "structure": {"cell": {"a": 4.958, "c": 9.901}, "sites": [["Zn", "8d", 0.1943, 0.25, 0.125], ["O", "4a", 0, 0, 0], ["S", "4b", 0, 0, 0.5]], "relaxed_in": "r²SCAN", "starting_structure": "a calculated one from the Open Quantum Materials Database"}, "ground_state": {"method": "r²SCAN", "program": "dft", "energy_above_hull_meV_per_atom": 65, "magnetic_order": "none"}, "run_times": {"this_property": ["r²SCAN single point with electric field gradients (8 atoms, 400 k-points): 8 s on 4 vCPUs (AMD EPYC)."]}}